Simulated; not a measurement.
{"formula": "Ba5SrSb4", "space_group": "C2/m", "property": "Mössbauer parameters", "of": {"nucleus": "121Sb"}, "method": {"name": "r²SCAN+rVV10", "program": "dft", "known_error": "In our tests its isomer shifts missed 16 measured ones by 0.5 mm/s on average, and its quadrupole couplings missed 83 measured ones of various elements, three of them Sb's, by 10% in the median."}, "notes": ["The parameters are for atoms at rest. Velocities are for the γ ray of 37.13 keV. The coupling is eQVzz, for the ground level's tabulated quadrupole moment Q of −543 mb (Stone, IAEA, INDC(NDS)-0833, 2021). A site's number counts its element's sites in the structure's order.", "The isomer shift is against InSb, from the density at the nucleus by a straight line that is fitted to the measured shifts of 16 sites. In our tests that line put InSb itself at +0.47 mm/s, and not at zero. How well it ranks similar crystals hasn't been tested.", "Spin–orbit coupling is left out, which can move the gradients at and beside Sb. In our tests it moved some heavy elements' by next to nothing, and Bi's in Bi₂Se₃ by over half.", "Where the asymmetry is near 1, the signs and Vzz's axis say little."], "caution": "The crystal's structure or ground state is in some doubt; see the notes after the results.", "structure": {"cell": {"a": 17.918, "b": 5.682, "c": 8.503, "beta": 89.8}, "sites": [["Ba", "2a", 0, 0, 0], ["Ba", "4i", 0.3417, 0, 0.9847], ["Ba", "4i", 0.3415, 0, 0.5191], ["Sr", "2c", 0, 0, 0.5], ["Sb", "4i", 0.1852, 0, 0.2495], ["Sb", "4i", 0.4843, 0, 0.2553]], "relaxed_in": "r²SCAN+rVV10", "starting_structure": "a calculated one from the Alexandria database"}, "values": {"sites": {"Sb1": {"isomer_shift_mm_per_s": 1.09, "quadrupole_coupling_mm_per_s": 3.32, "Vzz_1e21_V_per_m2": -7.58, "asymmetry": 0.3, "Vzz_axis": "along b"}, "Sb2": {"isomer_shift_mm_per_s": 1.09, "quadrupole_coupling_mm_per_s": -4.3, "Vzz_1e21_V_per_m2": 9.8, "asymmetry": 0.81, "Vzz_axis": "along b"}}, "mean_isomer_shift_mm_per_s": 1.09}, "ground_state": {"method": "r²SCAN+rVV10", "program": "dft", "energy_above_hull_meV_per_atom": 78, "magnetic_order": "none"}, "notes_on_the_results": {"notes": ["By Löwdin's projections, Sb1's valence shell holds 1.54 s and 4.03 p electrons, of which the p orbital along the axis of Vzz holds 1.36 electrons, and the two across it 1.34 each on average; Sb2's valence shell holds 1.52 s and 3.97 p electrons, of which the p orbital along the axis of Vzz holds 1.32 electrons, and the two across it 1.33 each on average. These counts move charge from anions to cations, so they compare only between sites with like neighbours, and to about 0.03 electron. In our tests an imbalance of under 0.2 electron followed the gradient poorly. In a few test crystals an s electron was worth about −19 mm/s of shift, and a p electron +1.", "The remaining notes are on the crystal's structure and ground state.", "The ground state's bands, in r²SCAN+rVV10, touch or overlap only slightly, and that functional can close a real gap."]}, "run_times": {"this_property": ["r²SCAN+rVV10 single point with electric field gradients, 2 runs (10 atoms): 32 s (480 k-points) and 45 s (900 k-points) on 16 vCPUs (AMD EPYC).", "r²SCAN+rVV10 single point (10 atoms, 192 k-points): 19 s on 16 vCPUs (AMD EPYC).", "Together these used 26 vCPU-minutes."]}}